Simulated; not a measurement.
{"formula": "AgPF6", "space_group": "R-3m", "property": "infrared spectrum", "method": {"name": "r²SCAN+rVV10, from the harmonic vibrations at Γ and the Born charges, with the response to a field in r²SCAN", "program": "dft", "known_error": "In our tests of r²SCAN on 200 measured infrared and Raman lines of 41 crystals, half of the frequencies were within 1.6% and nine in ten within 7%, soft ones worst, but no intensity was compared with a measurement."}, "notes": ["By symmetry, the optical modes are 2A1g + 3Eg, seen in Raman spectra alone; 3A2u + 4Eu, seen in infrared spectra alone; and A1u + A2g, seen in neither.", "Only a few kinds of bond are examined in naming a mode's motion, so it may also stretch others.", "The lines are at their harmonic, transverse frequencies, and a negative one is imaginary. Stability away from Γ wasn't calculated. Intensities are areas, averaged over directions and for a mole of the formula as it's written. A relative one has the largest as 100, and is null where symmetry forbids the line. Brackets give the direction of the field that is absorbed. Only the main shares of the kinetic energy are given.", "The remaining notes are on the crystal's structure and ground state.", "r²SCAN+rVV10 puts Cu's and Ag's filled d levels too high, so such a compound's gap is typically 1 to 2 eV too narrow, and can close."], "caution": "Some of these results are doubtful; see the notes after them.", "structure": {"cell": {"a": 6.956, "c": 6.546}, "sites": [["Ag", "3a", 0, 0, 0], ["P", "3b", 0, 0, 0.5], ["F", "18h", 0.1091, 0.8909, 0.6439]], "relaxed_in": "r²SCAN+rVV10", "starting_structure": "a calculated one from the Alexandria database"}, "values": {"infrared_active_lines": 7, "strongest_line_cm-1": null, "as_calculated_for_the_unstable_structure": {"strongest_line_cm-1": 791, "its_intensity_km_per_mol": 1377, "total_intensity_km_per_mol": 2565, "highest_polar_longitudinal_frequency_cm-1": 911, "lines": [{"frequency_cm-1": -51, "symmetry": "A2g", "relative_intensity": null, "raman_active": false, "kinetic_energy": "F 100%", "motion": "turns PF₆ groups"}, {"frequency_cm-1": 64, "symmetry": "Eu (⊥ c)", "relative_intensity": 5, "raman_active": false, "kinetic_energy": "Ag 57%, F 34%"}, {"frequency_cm-1": 98, "symmetry": "Eg", "relative_intensity": null, "raman_active": true, "kinetic_energy": "F 100%", "motion": "turns PF₆ groups"}, {"frequency_cm-1": 120, "symmetry": "A2u (∥ c)", "relative_intensity": 5, "raman_active": false, "kinetic_energy": "Ag 57%, F 36%"}, {"frequency_cm-1": 321, "symmetry": "Eu (⊥ c)", "relative_intensity": 0, "raman_active": false, "kinetic_energy": "F 100%", "motion": "bends PF₆ groups"}, {"frequency_cm-1": 328, "symmetry": "A1u", "relative_intensity": null, "raman_active": false, "kinetic_energy": "F 100%", "motion": "bends PF₆ groups"}, {"frequency_cm-1": 468, "symmetry": "Eg", "relative_intensity": null, "raman_active": true, "kinetic_energy": "F 100%", "motion": "bends PF₆ groups"}, {"frequency_cm-1": 470, "symmetry": "A1g", "relative_intensity": null, "raman_active": true, "kinetic_energy": "F 100%", "motion": "bends PF₆ groups"}, {"frequency_cm-1": 533, "symmetry": "Eu (⊥ c)", "relative_intensity": 11, "raman_active": false, "kinetic_energy": "F 78%, P 22%", "motion": "bends PF₆ groups"}, {"frequency_cm-1": 551, "symmetry": "A2u (∥ c)", "relative_intensity": 10, "raman_active": false, "kinetic_energy": "F 77%, P 23%", "motion": "bends PF₆ groups"}, {"frequency_cm-1": 552, "symmetry": "Eg", "relative_intensity": null, "raman_active": true, "kinetic_energy": "F 100%", "motion": "stretches P–F antisymmetrically"}, {"frequency_cm-1": 734, "symmetry": "A1g", "relative_intensity": null, "raman_active": true, "kinetic_energy": "F 100%", "motion": "stretches P–F symmetrically"}, {"frequency_cm-1": 791, "symmetry": "Eu (⊥ c)", "relative_intensity": 100, "raman_active": false, "kinetic_energy": "P 58%, F 42%", "motion": "stretches P–F antisymmetrically"}, {"frequency_cm-1": 792, "symmetry": "A2u (∥ c)", "relative_intensity": 56, "raman_active": false, "kinetic_energy": "P 58%, F 41%", "motion": "stretches P–F antisymmetrically"}]}}, "ground_state": {"method": "r²SCAN+rVV10", "program": "dft", "energy_above_hull_meV_per_atom": 0, "magnetic_order": "none"}, "notes_on_the_results": {"notes": ["No line or strength counts as a value, since the structure is unstable.", "The Born charges, as means over directions and each element's atoms, are 1.47 for Ag, 4.11 for P and −0.93 for F. A line's dipole needn't follow from the mean Born charges, since their principal values run from −1.40 to −0.59 for F.", "An imaginary frequency means that in r²SCAN+rVV10 the crystal would distort along that vibration. Moving the atoms along the vibration at 51i cm⁻¹ would lower the space group to R-3.", "The remaining notes are on the crystal's structure and ground state.", "The crystal's relaxation began in space group C2/m with 8 atoms in the primitive cell, and ended within 0.03 Å of the higher symmetry of space group R-3m.", "The crystal's strongest bonds, judged by their lengths, formed layers before its relaxation, and now form a three-dimensional network."]}, "run_times": {"this_property": ["r²SCAN+rVV10 finite-difference Γ-point phonons with their ground state (8 atoms, 96 k-points): 24 s on 16 vCPUs (Intel Xeon).", "r²SCAN DFPT permittivity and Born charges with their ground state (8 atoms, 96 k-points, further k-points of its own for the field's response): 7 s on 16 vCPUs (AMD EPYC).", "Together these used 8.3 vCPU-minutes."]}}